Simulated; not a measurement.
{"formula": "YAuSnTe3", "space_group": "P2_1/m", "property": "spin–orbit splittings at the band edges", "method": {"name": "r²SCAN with spin–orbit coupling", "program": "our DFT code", "known_error": "In our tests on 11 semiconductors with no atom heavier than tellurium, r²SCAN's split-off energies were typically 5% under the measured ones (in Carrier and Wei, arXiv:cond-mat/0403409), while its gaps are usually too narrow, and its spin splittings have had only one test against measurement (Sakano et al., arXiv:1205.3005)."}, "notes": ["The bands, and so the gap, were made self-consistent with spin–orbit coupling, with no atom moved.", "The crystal has an inversion, which with time reversal keeps every level twofold, so no band's spins are split.", "Coordinates of k are in the reciprocal axes of the conventional cell.", "The remaining notes are on the crystal's structure and ground state.", "Without spin–orbit coupling, a narrow gap in r²SCAN+rVV10 of a compound of Sb, Te, Hg or Tl can be too wide as well as too narrow."], "values": {"r²SCAN_gap_without_the_coupling_eV": 0.63, "r²SCAN_gap_with_the_coupling_eV": 0.54, "valence_top_at": "near k = (0.23, 0.09, −0.23)", "conduction_bottom_at": "Γ", "valence_spin_splitting_meV": 0, "valence_spin_splitting_coefficient_α_eV_Å": 0, "conduction_spin_splitting_meV": 0, "conduction_spin_splitting_coefficient_α_eV_Å": 0}, "structure": {"cell": {"a": 8.241, "b": 4.299, "c": 10.597, "beta": 107.06}, "sites": [["Y", "2e", 0.2138, 0.25, 0.178], ["Au", "2e", 0.6172, 0.25, 0.5998], ["Sn", "2e", 0.8076, 0.25, 0.2974], ["Te", "2e", 0.0759, 0.25, 0.8714], ["Te", "2e", 0.2034, 0.25, 0.4684], ["Te", "2e", 0.5314, 0.25, 0.8285]], "relaxed_in": "r²SCAN+rVV10", "starting_structure": "a calculated one from the Open Quantum Materials Database"}, "ground_state": {"method": "r²SCAN+rVV10", "program": "our DFT code", "energy_above_hull_meV_per_atom": 74, "magnetic_order": "none"}, "repeats": [{"of": "a study of the band edges with spin–orbit coupling", "report": ["VASP calculated the crystal again in r²SCAN with spin–orbit coupling, self-consistently and with no atom moved. VASP's levels were taken at the k-points of our DFT code's edges. The bands without the coupling are our DFT code's.", "Band gap with the coupling: 0.56 eV, indirect, from a point near k = (0.23, 0.09, −0.23) to Γ. Here k is in the reciprocal axes of the conventional cell.", "Without the coupling, neither edge is a threefold level that lies clear of the other bands, so no split-off energy is given.", "The crystal has an inversion, which with time reversal keeps every level twofold, so no band's spins are split."]}], "notes_on_the_results": {"notes": ["Without the coupling, neither edge is a threefold level that lies clear of the other bands, so no split-off energy is given."]}, "run_times": {"this_property": ["Our DFT code, r²SCAN single point, 2 runs (12 atoms): 15 s (30 k-points) and 43 s (120 k-points) on 4 vCPUs (Intel Xeon).", "Our DFT code, r²SCAN single point with band energies, 2 runs (12 atoms, 60 k-points): 16 s (bands at 45 k-points) and 21 s (bands at 120 k-points) on 16 vCPUs (Intel Xeon).", "Our DFT code, r²SCAN single point with band energies (12 atoms, 60 k-points, bands at 30 k-points): 35 s on 4 vCPUs (Intel Xeon).", "Our DFT code, r²SCAN+SOC single point with band energies (12 atoms, 48 k-points, with a search for the band edges over many further k-points): 34 s on 16 vCPUs (Intel Xeon).", "Together these used 25 vCPU-minutes."]}}